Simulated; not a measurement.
{"material": "monolayer MoSe₂ on Ti(0001)", "family": "contacts to monolayer semiconductors", "design": {"channel": "MoSe2", "contact": "Ti", "face": null}, "system": "monolayer MoSe₂ on Ti(0001)", "channel": "MoSe₂", "contact": "Ti", "contact_structure": "hcp", "contact_face": "(0001)", "method": "One unstrained sheet on a slab of the contact, relaxed in r²SCAN+rVV10 by our DFT code, with 0.1 eV of Gaussian smearing, from a structure that the learned potential PET-MAD had chosen and relaxed. The free sheet's HSE06 band edges, with spin–orbit shifts from r²SCAN in VASP, are placed by the electrostatic potential at the sheet's innermost atoms. The values are the cells' weighted mean.", "check_against_measurements": {"summary": "Against published spectra of 18 monolayers on clean conductors (such as those of Bruix et al.), hole barriers were 0.20 eV off (root mean square, and 0.64 at worst), and the change from one channel to another 0.13 eV off, while three monolayer transistors' electron barriers (Xing et al. and Liu et al.) were 0.16 to 0.63 eV under the calculated ones. The change from one contact to another is much less sure: in those spectra it was 0.23 eV off, no better than predicting no change (0.20), and in devices, mostly of thicker flakes that were calculated as one sheet, it was 0.34 eV off against 0.42, a gain that rests on one laboratory's series, with only 5 of 14 large calculated changes measured at half their size or more. One more measured contact gave no result, as its relaxation didn't settle. A later comparison, with one spectrum each of MoSSe, WSSe, PtTe₂, phosphorene, arsenene and PbI₂ (such as that of Sakano et al.), was worse: their hole barriers were 0.38 eV off (0.73 for phosphorene), and a change of channel 0.41 eV, against 0.73 for predicting none. Beyond those, only the dichalcogenides of Mo and W, PtSe₂, InSe and GaSe were compared. The other properties, the metallic compounds and most of the other contacts weren't.", "properties": {"electron barrier": {"bar": "missed, with an error of 0.23 eV in a change of contact in spectra, against 0.20 for predicting no change, though it met the bar in devices and, over all the spectra, for a change of channel", "least_change_taken_as_resolved": "0.45 eV"}, "hole barrier": {"bar": "missed, with an error of 0.23 eV in a change of contact in spectra, against 0.20 for predicting no change, though it met the bar in devices and, over all the spectra, for a change of channel", "least_change_taken_as_resolved": "0.45 eV"}}, "failed": {"a barrier's change between two contacts, against spectra": "an error in a change of 0.23 eV, against a bar of 0.40 and 0.20 for predicting no change, though it beat that against devices"}}, "limits": "This is an ideal, clean and static contact to an undoped sheet, unlike a metal that is evaporated straight onto one. The free sheet's edges are moved rigidly, which leaves out the contact's screening of the gap and the mixing of their states. Barriers read from transistors can be far lower. Only pure Fe, Co and Ni have spin, and no charge density wave is looked for, though a contact's free top layer can relax into one. The sheet can shift one thin slab's work function by up to about 0.3 eV.", "caution": "Some of these results are doubtful; see the notes after them.", "definitions": "The electron barrier is the sheet's conduction edge less the Fermi level, and the hole barrier the Fermi level less its valence edge. The spacing is between the two facing planes of atoms. The work of separation parts the two without letting either relax.", "free_sheet": {"structure": "2H", "lattice_A": [3.304, 3.304], "ionisation_energy_eV": 5.622, "electron_affinity_eV": 3.817}, "values": {"electron_barrier_eV": 0.753, "hole_barrier_eV": 1.052, "work_function_of_slab_underside_eV": 4.652, "vacuum_level_change_on_adding_sheet_eV": -0.151, "rigid_work_of_separation_J_per_m2": 1.863, "spacing_between_outer_planes_A": 2.301}, "cells": [{"contact_thickness": "4 planes", "contact_strains": [-0.0049, -0.0049], "area_A2": 66.16, "weight": 0.5, "values": {"electron_barrier_eV": 0.742, "hole_barrier_eV": 1.063, "work_function_of_slab_underside_eV": 4.641, "vacuum_level_change_on_adding_sheet_eV": -0.15, "rigid_work_of_separation_J_per_m2": 1.847, "spacing_between_outer_planes_A": 2.302}, "largest_force_eV_per_A": 0.032, "structure_from_learned_potential": {"cell_A": [[-1.652, 8.583, 0.0], [-6.607, -5.722, 0.0], [0.0, 0.0, 26.542]], "symbols": ["Mo", "Se", "Se", "Mo", "Se", "Se", "Mo", "Se", "Se", "Mo", "Se", "Se", "Mo", "Se", "Se", "Mo", "Se", "Se", "Mo", "Se", "Se", "Ti", "Ti", "Ti", "Ti", "Ti", "Ti", "Ti", "Ti", "Ti", "Ti", "Ti", "Ti", "Ti", "Ti", "Ti", "Ti", "Ti", "Ti", "Ti", "Ti", "Ti", "Ti", "Ti", "Ti", "Ti", "Ti", "Ti", "Ti", "Ti", "Ti", "Ti", "Ti", "Ti", "Ti", "Ti", "Ti"], "positions_A": [[-5.241, -2.742, 17.921], [-5.24, -0.795, 19.525], [-5.239, -0.843, 16.27], [-6.929, 0.118, 17.872], [-6.913, 2.037, 19.492], [-6.876, 1.963, 16.053], [-3.573, 0.186, 17.876], [-3.605, 2.047, 19.542], [-3.615, 2.062, 16.019], [-5.234, 2.958, 17.864], [-5.219, 4.87, 19.522], [-5.254, 4.911, 16.198], [-0.288, 0.119, 17.824], [-0.321, 2.004, 19.51], [-0.235, 2.062, 16.154], [-1.98, 2.956, 17.868], [-1.962, 4.878, 19.507], [-1.989, 4.858, 16.107], [-3.59, 5.872, 17.866], [-3.579, 7.773, 19.499], [-3.617, 7.831, 16.054], [-1.029, 5.818, 13.924], [-3.257, 3.8, 13.904], [-0.558, 2.879, 13.796], [-5.477, 1.956, 13.874], [-2.771, 0.866, 13.869], [-0.097, 0.043, 14.129], [-4.978, -0.95, 13.791], [-2.196, -1.988, 13.87], [-4.429, -3.825, 13.816], [-6.607, -1.272, 11.606], [-2.202, 2.543, 11.606], [-6.057, -4.133, 11.606], [-4.405, 0.636, 11.606], [-1.652, -0.318, 11.606], [-7.158, 1.59, 11.606], [-3.854, -2.225, 11.606], [-2.753, 5.404, 11.606], [-4.956, 3.497, 11.606], [-1.101, 5.722, 9.185], [-3.304, 3.815, 9.185], [-0.551, 2.861, 9.185], [-5.506, 1.907, 9.185], [-2.753, 0.954, 9.185], [0.0, 0.0, 9.185], [-4.956, -0.954, 9.185], [-2.202, -1.907, 9.185], [-4.405, -3.815, 9.185], [-6.607, -1.272, 7.0], [-2.202, 2.543, 7.0], [-6.057, -4.133, 7.0], [-4.405, 0.636, 7.0], [-1.652, -0.318, 7.0], [-7.158, 1.59, 7.0], [-3.854, -2.225, 7.0], [-2.753, 5.404, 7.0], [-4.956, 3.497, 7.0]]}, "structure_after_dft": {"cell_A": [[-1.652, 8.583, 0.0], [-6.607, -5.722, 0.0], [0.0, 0.0, 26.542]], "symbols": ["Mo", "Se", "Se", "Mo", "Se", "Se", "Mo", "Se", "Se", "Mo", "Se", "Se", "Mo", "Se", "Se", "Mo", "Se", "Se", "Mo", "Se", "Se", "Ti", "Ti", "Ti", "Ti", "Ti", "Ti", "Ti", "Ti", "Ti", "Ti", "Ti", "Ti", "Ti", "Ti", "Ti", "Ti", "Ti", "Ti", "Ti", "Ti", "Ti", "Ti", "Ti", "Ti", "Ti", "Ti", "Ti", "Ti", "Ti", "Ti", "Ti", "Ti", "Ti", "Ti", "Ti", "Ti"], "positions_A": [[-4.93, -2.857, 17.92], [-4.972, -0.95, 19.58], [-4.972, -0.951, 16.276], [-6.644, -0.033, 17.917], [-6.649, 1.923, 19.502], [-6.607, 1.835, 16.111], [-3.339, 0.036, 17.919], [-3.321, 1.94, 19.546], [-3.326, 1.935, 16.135], [-4.979, 2.871, 17.884], [-4.944, 4.758, 19.55], [-4.946, 4.766, 16.137], [-0.016, 0.004, 17.806], [-0.013, 1.881, 19.505], [0.043, 1.965, 16.118], [-1.668, 2.856, 17.887], [-1.693, 4.756, 19.548], [-1.688, 4.751, 16.136], [-3.312, 5.731, 17.886], [-3.295, 7.65, 19.505], [-3.393, 7.658, 16.111], [-1.061, 5.716, 13.801], [-3.302, 3.815, 13.871], [-0.568, 2.803, 13.783], [-5.547, 1.948, 13.786], [-2.781, 0.92, 13.804], [-0.007, -0.001, 14.226], [-4.956, -0.955, 13.739], [-2.153, -1.896, 13.786], [-4.42, -3.777, 13.8], [-6.607, -1.272, 11.604], [-2.202, 2.543, 11.604], [-6.057, -4.133, 11.604], [-4.405, 0.636, 11.604], [-1.652, -0.318, 11.604], [-7.158, 1.59, 11.604], [-3.854, -2.225, 11.604], [-2.753, 5.404, 11.604], [-4.956, 3.497, 11.604], [-1.101, 5.722, 9.182], [-3.304, 3.815, 9.182], [-0.551, 2.861, 9.182], [-5.506, 1.907, 9.182], [-2.753, 0.954, 9.182], [0.0, 0.0, 9.182], [-4.956, -0.954, 9.182], [-2.202, -1.907, 9.182], [-4.405, -3.815, 9.182], [-6.607, -1.272, 7.018], [-2.202, 2.543, 7.018], [-6.057, -4.133, 7.018], [-4.405, 0.636, 7.018], [-1.652, -0.318, 7.018], [-7.158, 1.59, 7.018], [-3.854, -2.225, 7.018], [-2.753, 5.404, 7.018], [-4.956, 3.497, 7.018]]}}, {"contact_thickness": "5 planes", "contact_strains": [-0.0049, -0.0049], "area_A2": 66.16, "weight": 0.5, "values": {"electron_barrier_eV": 0.764, "hole_barrier_eV": 1.041, "work_function_of_slab_underside_eV": 4.663, "vacuum_level_change_on_adding_sheet_eV": -0.151, "rigid_work_of_separation_J_per_m2": 1.878, "spacing_between_outer_planes_A": 2.299}, "largest_force_eV_per_A": 0.018, "structure_from_learned_potential": {"cell_A": [[-1.652, 8.583, 0.0], [-6.607, -5.722, 0.0], [0.0, 0.0, 28.884]], "symbols": ["Mo", "Se", "Se", "Mo", "Se", "Se", "Mo", "Se", "Se", "Mo", "Se", "Se", "Mo", "Se", "Se", "Mo", "Se", "Se", "Mo", "Se", "Se", "Ti", "Ti", "Ti", "Ti", "Ti", "Ti", "Ti", "Ti", "Ti", "Ti", "Ti", "Ti", "Ti", "Ti", "Ti", "Ti", "Ti", "Ti", "Ti", "Ti", "Ti", "Ti", "Ti", "Ti", "Ti", "Ti", "Ti", "Ti", "Ti", "Ti", "Ti", "Ti", "Ti", "Ti", "Ti", "Ti", "Ti", "Ti", "Ti", "Ti", "Ti", "Ti", "Ti", "Ti", "Ti"], "positions_A": [[-8.574, 1.095, 20.266], [-8.569, 3.045, 21.867], [-8.567, 2.993, 18.609], [-10.257, 3.956, 20.212], [-10.238, 5.873, 21.833], [-10.198, 5.803, 18.396], [-6.9, 4.024, 20.217], [-6.932, 5.885, 21.884], [-6.94, 5.898, 18.358], [-8.559, 6.798, 20.206], [-8.548, 8.708, 21.865], [-8.587, 8.75, 18.544], [-3.615, 3.96, 20.169], [-3.65, 5.842, 21.858], [-3.566, 5.901, 18.498], [-5.306, 6.793, 20.21], [-5.29, 8.718, 21.847], [-5.322, 8.696, 18.448], [-6.921, 9.712, 20.208], [-6.907, 11.612, 21.842], [-6.941, 11.67, 18.396], [-1.118, 5.712, 16.155], [-3.409, 3.864, 16.473], [-0.524, 2.915, 16.22], [-5.495, 1.82, 16.229], [-2.677, 1.052, 16.277], [-0.022, 0.005, 16.133], [-4.902, -0.971, 16.243], [-3.858, 6.691, 16.132], [-6.083, 4.681, 16.216], [-6.607, -1.272, 13.94], [-2.202, 2.543, 13.94], [-6.057, -4.133, 13.94], [-4.405, 0.636, 13.94], [-1.652, -0.318, 13.94], [-7.158, 1.59, 13.94], [-3.854, -2.225, 13.94], [-2.753, 5.404, 13.94], [-4.956, 3.497, 13.94], [-1.101, 5.722, 11.585], [-3.304, 3.815, 11.585], [-0.551, 2.861, 11.585], [-5.506, 1.907, 11.585], [-2.753, 0.954, 11.585], [0.0, 0.0, 11.585], [-4.956, -0.954, 11.585], [-3.854, 6.676, 11.585], [-6.057, 4.768, 11.585], [-6.607, -1.272, 9.188], [-2.202, 2.543, 9.188], [-6.057, -4.133, 9.188], [-4.405, 0.636, 9.188], [-1.652, -0.318, 9.188], [-7.158, 1.59, 9.188], [-3.854, -2.225, 9.188], [-2.753, 5.404, 9.188], [-4.956, 3.497, 9.188], [-1.101, 5.722, 7.0], [-3.304, 3.815, 7.0], [-0.551, 2.861, 7.0], [-5.506, 1.907, 7.0], [-2.753, 0.954, 7.0], [0.0, 0.0, 7.0], [-4.956, -0.954, 7.0], [-3.854, 6.676, 7.0], [-6.057, 4.768, 7.0]]}, "structure_after_dft": {"cell_A": [[-1.652, 8.583, 0.0], [-6.607, -5.722, 0.0], [0.0, 0.0, 28.884]], "symbols": ["Mo", "Se", "Se", "Mo", "Se", "Se", "Mo", "Se", "Se", "Mo", "Se", "Se", "Mo", "Se", "Se", "Mo", "Se", "Se", "Mo", "Se", "Se", "Ti", "Ti", "Ti", "Ti", "Ti", "Ti", "Ti", "Ti", "Ti", "Ti", "Ti", "Ti", "Ti", "Ti", "Ti", "Ti", "Ti", "Ti", "Ti", "Ti", "Ti", "Ti", "Ti", "Ti", "Ti", "Ti", "Ti", "Ti", "Ti", "Ti", "Ti", "Ti", "Ti", "Ti", "Ti", "Ti", "Ti", "Ti", "Ti", "Ti", "Ti", "Ti", "Ti", "Ti", "Ti"], "positions_A": [[-8.228, 0.957, 20.252], [-8.261, 2.859, 21.915], [-8.26, 2.859, 18.604], [-9.924, 3.78, 20.251], [-9.936, 5.728, 21.844], [-9.911, 5.65, 18.445], [-6.629, 3.839, 20.252], [-6.61, 5.75, 21.875], [-6.616, 5.742, 18.468], [-8.277, 6.671, 20.215], [-8.234, 8.566, 21.873], [-8.238, 8.574, 18.472], [-3.307, 3.811, 20.152], [-3.302, 5.695, 21.845], [-3.246, 5.756, 18.447], [-4.949, 6.658, 20.215], [-4.983, 8.564, 21.873], [-4.974, 8.563, 18.47], [-6.601, 9.55, 20.215], [-6.59, 11.458, 21.846], [-6.67, 11.475, 18.445], [-1.119, 5.774, 16.156], [-3.303, 3.812, 16.467], [-0.574, 2.9, 16.132], [-5.461, 1.907, 16.133], [-2.698, 0.94, 16.155], [0.0, -0.002, 16.072], [-4.955, -0.954, 16.213], [-3.877, 6.633, 16.134], [-6.095, 4.726, 16.154], [-6.607, -1.272, 13.93], [-2.202, 2.543, 13.93], [-6.057, -4.133, 13.93], [-4.405, 0.636, 13.93], [-1.652, -0.318, 13.93], [-7.158, 1.59, 13.93], [-3.854, -2.225, 13.93], [-2.753, 5.404, 13.93], [-4.956, 3.497, 13.93], [-1.101, 5.722, 11.594], [-3.304, 3.815, 11.594], [-0.551, 2.861, 11.594], [-5.506, 1.907, 11.594], [-2.753, 0.954, 11.594], [0.0, 0.0, 11.594], [-4.956, -0.954, 11.594], [-3.854, 6.676, 11.594], [-6.057, 4.768, 11.594], [-6.607, -1.272, 9.21], [-2.202, 2.543, 9.21], [-6.057, -4.133, 9.21], [-4.405, 0.636, 9.21], [-1.652, -0.318, 9.21], [-7.158, 1.59, 9.21], [-3.854, -2.225, 9.21], [-2.753, 5.404, 9.21], [-4.956, 3.497, 9.21], [-1.101, 5.722, 7.046], [-3.304, 3.815, 7.046], [-0.551, 2.861, 7.046], [-5.506, 1.907, 7.046], [-2.753, 0.954, 7.046], [0.0, 0.0, 7.046], [-4.956, -0.954, 7.046], [-3.854, 6.676, 7.046], [-6.057, 4.768, 7.046]]}}], "notes_on_the_results": {"notes": ["the sheet is chemically bound, by over 1 J/m², so mixed states may lie in its gap, and the barriers only say where the free sheet's edges would lie"]}, "run_times": ["starting structure from the learned potential PET-MAD, 2 runs (57 to 66 atoms): 48 to 49 s each on 16 vCPUs (AMD EPYC, Intel Xeon).", "r²SCAN+rVV10 relaxation in our DFT code, 2 runs (57 to 66 atoms): 519 to 858 s each on 16 vCPUs (AMD EPYC).", "r²SCAN+rVV10 single point in our DFT code, 2 runs (57 to 66 atoms): 155 to 264 s each on 16 vCPUs (AMD EPYC).", "r²SCAN+rVV10 single points on the whole and its two parts in our DFT code, 2 runs (57 to 66 atoms): 174 to 262 s each on 16 vCPUs (AMD EPYC)."]}